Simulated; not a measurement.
{"formula": "RbBi(SCN)4", "space_group": "P2_12_12", "property": "band gap under pressure", "method": {"name": "r²SCAN, from cells of slightly less and more volume with the shape and atoms relaxed, at 0 K", "program": "dft", "known_error": "In our tests of r²SCAN on nine mostly stiff crystals without moments, the gap's dE/d ln V was on average 1.0 eV from the measured one and its dE/dP 7 meV per GPa, though a soft crystal's error per GPa can be many times that."}, "notes": ["The slopes leave out spin–orbit coupling, which can change them.", "The remaining notes are on the crystal's structure and ground state.", "Without spin–orbit coupling, the gap in r²SCAN of a compound of Pb, Bi or Po can be far wider than the real one, as it is in PbTe and Bi₂Te₃.", "With spin–orbit coupling a gap in r²SCAN is usually too narrow, so it needn't be nearer the real one than the gap without."], "caution": "The crystal's structure or ground state is in some doubt; see the notes after the results.", "values": {"gap_slope_with_pressure_meV_per_GPa": -144, "gap_slope_with_log_volume_eV": 1.67, "least_direct_gap_slope_with_log_volume_eV": 1.26, "hydrostatic_bulk_modulus_GPa": 11.6}, "structure": {"cell": {"a": 7.886, "b": 11.153, "c": 6.583}, "sites": [["Rb", "2a", 0, 0, 0.1547], ["Bi", "2b", 0, 0.5, 0.5347], ["C", "4c", 0.0427, 0.3657, 0.9444], ["C", "4c", 0.196, 0.7562, 0.614], ["N", "4c", 0.1263, 0.4001, 0.8056], ["N", "4c", 0.2161, 0.6516, 0.598], ["S", "4c", 0.0744, 0.6796, 0.1275], ["S", "4c", 0.1645, 0.8987, 0.6387]], "relaxed_in": "r²SCAN", "starting_structure": "a measured one from the Crystallography Open Database"}, "ground_state": {"method": "r²SCAN", "program": "dft", "energy_above_hull_meV_per_atom": 250, "band_gap_eV": 3.01, "band_gap_with_spin_orbit_eV": 2.27, "magnetic_order": "none"}, "notes_on_the_results": {"notes": ["With 2% less and more volume (steps of 0.02 in ln V), and the shape and atoms relaxed, the pressure changes by +0.25 and −0.21 GPa, which is a bulk modulus of 11.6 GPa. Each 1% of volume changes a by 0.42%, b by 0.16% and c by 0.42%.", "The r²SCAN gap changes by −33 meV when squeezed and by +34 meV when stretched, so dE/d ln V is 1.67 eV and dE/dP is −143.7 meV per GPa.", "The least direct gap changes by −26 meV when squeezed and by +25 meV when stretched, so its dE/d ln V is 1.26 eV and its dE/dP is −108.5 meV per GPa.", "The remaining notes are on the crystal's structure and ground state.", "The crystal's relaxation moved far from the starting structure."]}, "run_times": {"this_property": ["r²SCAN relaxation in a fixed cell, 6 runs (28 atoms, 72 k-points): from 25 s (3 steps) to 51 s (8 steps) on 16 vCPUs (AMD EPYC), summing to 3.9 min.", "r²SCAN single point with band energies, 3 runs (28 atoms, 18 k-points, bands at 37 k-points): 19 to 21 s each on 16 vCPUs (AMD EPYC), summing to 59 s.", "Together these used 77 vCPU-minutes."]}}